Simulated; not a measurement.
{"formula": "BeO", "space_group": "P6_3mc", "property": "a dopant's or impurity's charge states, levels and formation energy", "of": {"defect": "H on O's site"}, "series": ["Guests on O's site in BeO (P6_3mc)", "H on O's site in different crystals"], "results": {"r²SCAN": {"method": {"name": "r²SCAN supercell at one k-point, searched from several starting structures in PBEsol, corrected for its size, and set against HSE06's band edges, with the energies of the states that are stable or nearly so from a larger supercell of 224 atoms", "program": "VASP 6.6.1 for the supercells and the alignment of the band edges, and our DFT code for the host's permittivities, gap in HSE06 and competing phases, with our own scripts for the search, the relaxations and the size correction", "known_error": "As it's run here, 16 levels of single donors were 0.12 eV from measured ones on average, or 39% of their mean depth. It gave no value for 4 more, which may be the harder ones. The tests of the method as it's run here weren't blind: the calculation, and our rules for which values count, were refined after results on those cases had been seen, though nothing was fitted to them. With earlier builds and no larger supercell, a blind test missed our pass mark on 20 donors, whose depths were 0.15 eV from measured ones on average (75% of the mean depth). Formation energies were checked only for 8 interstitial 3d metals in Si, and were 0.43 eV (16%) from measured ones on average, and mostly too low.", "formation_energies": "They are VASP's, all lowered by 0.06 eV, which is our DFT code's difference from it on single points at a charge of +1, each with its own elements. That is because VASP's PAW files here are lighter."}, "values": {"host_band_gap_in_HSE06_eV": 9.56, "stable_charges": [1, -1], "further_charges_may_be_stable": true, "transition_levels": [{"charges": "+1/-1", "above_valence_band_eV": 7.22, "below_conduction_band_eV": 2.35}], "formation_energy_with_fermi_level_at_valence_band_top_eV": {"+1": -3.32, "0": 4.16, "-1": 11.12}, "formation_energy_with_fermi_level_in_mid_gap_eV": 1.46, "growth_for_these_energies": {"favours_the_defect": "most", "chemical_potentials_from_elements_at_0_K_eV": {"H": -0.71, "O": -5.95}, "in_equilibrium_with": ["elemental Be", "H₂ gas at 1000 K and 1 bar"]}, "capture_of_a_carrier": {"charge_before": -1, "captures": "hole", "zero_phonon_line_eV": 6.96, "relaxation_energy_eV": 2.71, "mean_phonon_energy_meV": null, "huang_rhys_factor": null, "classical_barrier_to_nonradiative_capture_eV": null, "emission_peak_if_radiative_eV": 4.25, "emission_width_at_300_K_eV": 1.15}}, "bader_charges": {"method": "Bader's partition of r²SCAN's density in our DFT code, on VASP's structures and spins, in units of e. They are usually much smaller than formal charges.", "doubt": "For this defect, or for many in silicon, our DFT code warned of the partition, or left some electrons in basins without a nucleus. So all these charges may be far off.", "by_the_cell's_charge": {"+1": {"guest": -0.83, "atom_that_it_replaces": -1.76, "nearest_neighbours": [{"element": "Be", "count": 4, "mean_charge": 1.75, "in_the_perfect_crystal": 1.76}]}, "−1": {"guest": -1.05, "atom_that_it_replaces": -1.76, "nearest_neighbours": [{"element": "Be", "count": 3, "mean_charge": 1.72, "in_the_perfect_crystal": 1.76}]}, "−3": {"guest": -1.04, "atom_that_it_replaces": -1.76, "nearest_neighbours": [{"element": "Be", "count": 2, "mean_charge": 1.6, "in_the_perfect_crystal": 1.76}]}}}, "second_code": {"method": "Our DFT code repeated the stable states in r²SCAN as single points on VASP's structures and spins, with its own PAW files and its own energies of the elements. It then searched each for a lower electronic state, with the spin free and the atoms held. The structures, the band edges, any change in a larger supercell and any hydrogen-like estimate are taken from the first calculation, so those aren't checked.", "levels_above_valence_band": {"(+1/−1)": {"VASP_eV": 7.22, "dft_eV": 7.2, "difference_as_percent_of_the_gap": -0.2}}, "formation_energy_from_the_elements_in_mid_gap": {"VASP_eV": 6.77, "dft_eV": 6.71, "difference_as_percent": -0.9}, "search_by_charge": {"+1": "It found no state more than 0.05 eV lower.", "−1": "It found no state more than 0.05 eV lower.", "−3": "It found no state more than 0.05 eV lower."}}, "g0w0": {"method": "Our DFT code ran G₀W₀ from r²SCAN, without spin–orbit coupling, on the host's own cell, with a k-mesh of 5×5×3, and on the defect's closed shells, with the supercell's 104 sites and one k-point. A closed shell's quasiparticle gives the level with the atoms held, and our own code corrects that for the cell's size, taking its charge as a point. VASP's energy of the relaxation that follows is added where an electron leaves, and subtracted where one arrives. A level that takes several electrons at once is the mean of its steps. These levels weren't converged in the cell's size or checked against measurements, and a d or f level can depend strongly on the functional from which G₀W₀ starts.", "host's_gap_eV": 11.27, "levels": {"(+1/−1)": {"r²SCAN's_level_as_percent_of_HSE06's_gap": 75, "G₀W₀'s_level_above_its_valence_band_eV": 8.07, "as_percent_of_its_gap": 72, "steps": [{"from_charge": 1, "to_charge": 0, "G₀W₀'s_level_with_the_atoms_held_eV": 10.13, "r²SCAN's_relaxation_energy_eV": 1.62, "change_in_a_larger_supercell_eV": 0.03}, {"from_charge": -1, "to_charge": 0, "G₀W₀'s_level_with_the_atoms_held_eV": 4.91, "r²SCAN's_relaxation_energy_eV": 2.71, "change_in_a_larger_supercell_eV": -0.03}]}}}}, "HSE06": {"method": {"name": "HSE06 supercell at one k-point, with the atoms relaxed from where r²SCAN left them after a search in PBEsol, and also from where the other hybrid did, and corrected for its size, with r²SCAN's changes of energy in a larger supercell of 224 atoms", "program": "Our DFT code, after the semilocal runs in VASP 6.6.1, with our own scripts for the search, the relaxations and the size correction", "known_error": "As it's run here, 19 levels of single donors were 0.10 eV from measured ones on average, or 32% of their mean depth. It gave no value for 1 more, which may be the harder ones. The tests of the method as it's run here weren't blind: the calculation, and our rules for which values count, were refined after results on those cases had been seen, though nothing was fitted to them. With an earlier build of VASP, no larger supercell and the atoms held, a blind test missed our pass mark on 20 donors, whose depths were 0.13 eV from measured ones on average (59% of the mean depth)."}, "values": {"host_band_gap_eV": 9.56, "stable_charges": [1, -1], "further_charges_may_be_stable": true, "transition_levels": [{"charges": "+1/-1", "above_valence_band_eV": 7.07, "below_conduction_band_eV": 2.49}]}}, "DD-RSH-CAM": {"method": {"name": "DD-RSH-CAM supercell at one k-point, with the atoms relaxed from where r²SCAN left them after a search in PBEsol, and corrected for its size, with r²SCAN's changes of energy in a larger supercell of 224 atoms", "program": "Our DFT code, after the semilocal runs in VASP 6.6.1, with our own scripts for the search, the relaxations and the size correction", "known_error": "As it's run here, 20 levels of single donors were 0.15 eV from measured ones on average, or 50% of their mean depth, and mostly too deep. The tests of the method as it's run here weren't blind: the calculation, and our rules for which values count, were refined after results on those cases had been seen, though nothing was fitted to them. With an earlier build of VASP, no larger supercell and the atoms held, a blind test missed our pass mark on 17 donors, whose depths were 0.19 eV from measured ones on average (79% of the mean depth)."}, "values": {"host_band_gap_eV": 11.66, "stable_charges": [1, -1], "further_charges_may_be_stable": true, "transition_levels": [{"charges": "+1/-1", "above_valence_band_eV": 8.63, "below_conduction_band_eV": 3.03}]}}}, "agreement": "The functionals r²SCAN, HSE06 and DD-RSH-CAM agree that this defect can turn positive (a donor level) or negative (an acceptor level), and that it is stable at a charge of +1 and −1. A level counts here however deep it is, and needn't dope the crystal. Further charges may be stable in each. The one level that can be compared is (+1/−1): r²SCAN, HSE06 and DD-RSH-CAM put it 76%, 74% and 74% of the way up their gaps, and differ by 2% of the gap. These results aren't independent: the hybrids start from r²SCAN's structures and spins, or from each other's, and try no other charge, and r²SCAN takes HSE06's band edges.", "formation_energy_from_the_elements_in_mid_gap": {"about": "The guest comes from its element at 0 K, and any atom that it replaces returns to its own, so no compound limits their chemical potentials. The Fermi level is in the middle of HSE06's gap, and each method has its own lowest charge there. The elements have r²SCAN's structures and magnetic orders in each method, but for weak moments and moves worth under 0.05 eV, and any change that r²SCAN found in a larger supercell is added in each. Unless it's noted otherwise, the r²SCAN and rev-vdW-DF2 values are VASP's, shifted by our DFT code's difference from it on single points in r²SCAN. The HSE06 value comes from the same code and supercells as its levels, with no dispersion forces. The rev-vdW-DF2 value comes from single points in VASP on r²SCAN's structures and spins, at each charge within 0.5 eV of the lowest in r²SCAN. HSE06's and rev-vdW-DF2's formation energies haven't been checked against measurements.", "r²SCAN": {"program": "VASP, shifted towards our DFT code", "charge": 1, "energy_eV": 6.71}, "HSE06": {"program": "our DFT code", "charge": 1, "energy_eV": 6.55, "by_charge_with_fermi_level_at_valence_band_top_eV": {"+1": 1.77, "−1": 15.91}}, "rev-vdW-DF2": {"program": "VASP, shifted towards our DFT code", "charge": 1, "energy_eV": 6.7}, "agreement": {"on_the_sign": "they agree", "spread_eV": 0.16, "spread_as_percent_of_the_mean_size": 2}}, "explaining_quantities": {"about": "These are for the first supercell, and the charges that came out stable, except those whose energy is only an estimate. Each functional relaxes from the last one's structure, and stops once it's predicted to gain under 8 meV more (16 in r²SCAN, after its first step), so distances may be a few hundredths of an Å off its own minimum, or still the last one's. One k-point can split bonds that should be equal, by as much as 6% for a soft centre in a narrow gap, and so a splitting of that size doesn't show a real distortion. A guest's move off its site may be false too. Orbitals are Kohn–Sham ones at the supercell's one k-point, which misses the band edges, and count from that functional's own valence-band top with no correction for the cell's charge, so they aren't transition levels. The nearest atoms needn't all be bonded.", "host_band_edges_on_r²SCAN's_structure_with_the_mean_potentials_aligned": {"r²SCAN": {"valence_band_top_eV": 0.0, "conduction_band_bottom_eV": 8.57}, "HSE06": {"valence_band_top_eV": -0.89, "conduction_band_bottom_eV": 8.67}}, "host_static_permittivity_in_r²SCAN_principal_values": [6.7, 6.7, 7.5], "r²SCAN": {"moments_and_shares": "within VASP's atomic spheres", "nearest_atoms_of_the_replaced_atom_Å": {"Be": [1.64, 1.64, 1.64, 1.65]}, "by_charge": {"+1": {"no_atom_moved_in_this_functional": true, "nearest_atoms_Å": {"Be": [1.76, 1.77, 1.77, 1.91]}, "guest_off_its_site_Å": 0.03, "largest_move_of_a_host_atom_Å": 0.22, "the_cell's_moment_μB": 0, "highest_filled_orbital": {"eV": -0.26, "percent_on_the_guest": 0}, "lowest_empty_orbital": {"eV": 7.97, "percent_on_the_guest": 3}}, "-1": {"nearest_atoms_Å": {"Be": [1.36, 1.36, 1.58], "O": [2.02]}, "guest_off_its_site_Å": 1.69, "largest_move_of_a_host_atom_Å": 0.18, "the_cell's_moment_μB": 0, "highest_filled_orbital": {"eV": 3.91, "percent_on_the_guest": 17}, "lowest_empty_orbital": {"eV": 8.38, "percent_on_the_guest": 0}}, "-3": {"is_settled": false, "nearest_atoms_Å": {"Be": [1.35, 1.35, 1.78, 1.8]}, "guest_off_its_site_Å": 1.45, "largest_move_of_a_host_atom_Å": 0.69, "the_cell's_moment_μB": 0, "highest_filled_orbital": {"eV": 5.18, "percent_on_the_guest": 0}, "lowest_empty_orbital": {"eV": 8.66, "percent_on_the_guest": 0}}}}, "HSE06": {"moments_and_shares": "Hirshfeld's and Voronoi's, in our DFT code", "nearest_atoms_of_the_replaced_atom_Å": {"Be": [1.64, 1.64, 1.64, 1.65]}, "by_charge": {"+1": {"nearest_atoms_Å": {"Be": [1.78, 1.78, 1.79, 1.93]}, "guest_off_its_site_Å": 0.04, "largest_move_of_a_host_atom_Å": 0.24, "the_cell's_moment_μB": 0, "highest_filled_orbital": {"eV": -0.27, "percent_on_the_guest": 0}, "lowest_empty_orbital": {"eV": 9.03, "percent_on_the_guest": 21}}, "-1": {"nearest_atoms_Å": {"Be": [1.37, 1.37, 1.58], "O": [2.02]}, "guest_off_its_site_Å": 1.71, "largest_move_of_a_host_atom_Å": 0.18, "the_cell's_moment_μB": 0, "highest_filled_orbital": {"eV": 4.24, "percent_on_the_guest": 16}, "lowest_empty_orbital": {"eV": 9.35, "percent_on_the_guest": 4}}, "-3": {"is_settled": false, "nearest_atoms_Å": {"Be": [1.36, 1.37, 1.8, 1.81]}, "guest_off_its_site_Å": 1.44, "largest_move_of_a_host_atom_Å": 0.71, "the_cell's_moment_μB": 0, "highest_filled_orbital": {"eV": 5.58, "percent_on_the_guest": 4}, "lowest_empty_orbital": {"eV": 9.7, "percent_on_the_guest": 0}}}}, "DD-RSH-CAM": {"moments_and_shares": "Hirshfeld's and Voronoi's, in our DFT code", "nearest_atoms_of_the_replaced_atom_Å": {"Be": [1.64, 1.64, 1.64, 1.65]}, "by_charge": {"+1": {"nearest_atoms_Å": {"Be": [1.8, 1.8, 1.8, 1.95]}, "guest_off_its_site_Å": 0.03, "largest_move_of_a_host_atom_Å": 0.26, "the_cell's_moment_μB": 0, "highest_filled_orbital": {"eV": -0.07, "percent_on_the_guest": 42}, "lowest_empty_orbital": {"eV": 11.3, "percent_on_the_guest": 21}}, "-1": {"nearest_atoms_Å": {"Be": [1.37, 1.37, 1.58], "O": [2.02]}, "guest_off_its_site_Å": 1.7, "largest_move_of_a_host_atom_Å": 0.17, "the_cell's_moment_μB": 0, "highest_filled_orbital": {"eV": 5.02, "percent_on_the_guest": 15}, "lowest_empty_orbital": {"eV": 11.59, "percent_on_the_guest": 4}}, "-3": {"is_settled": false, "nearest_atoms_Å": {"Be": [1.36, 1.36, 1.81, 1.84]}, "guest_off_its_site_Å": 1.41, "largest_move_of_a_host_atom_Å": 0.73, "the_cell's_moment_μB": 0, "highest_filled_orbital": {"eV": 6.13, "percent_on_the_guest": 5}, "lowest_empty_orbital": {"eV": 11.93, "percent_on_the_guest": 0}}, "-5": {"is_settled": false, "nearest_atoms_Å": {"Be": [1.39, 1.43, 1.53], "O": [2.14]}, "guest_off_its_site_Å": 1.15, "largest_move_of_a_host_atom_Å": 0.75, "the_cell's_moment_μB": 0, "highest_filled_orbital": {"eV": 6.27, "percent_on_the_guest": 3}, "lowest_empty_orbital": {"eV": 12.07, "percent_on_the_guest": 1}}}}}, "structure": {"host": {"relaxed_in": "r²SCAN", "relaxed_by": "our DFT code", "cell": {"a": 2.691, "c": 4.371}, "sites": [["Be", "2b", "1/3", "2/3", 0], ["O", "2b", "1/3", "2/3", 0.3777]], "starting_structure": "a measured one from the Crystallography Open Database"}, "defect_in_r²SCAN": {"supercell_vectors_Å": [[6.727, 6.991, 0.0], [-2.691, 9.321, 0.0], [4.036, 2.33, 8.741]], "the_16_nearest_atoms_from_the_guest_by_charge_Å": {"+1": [["Be", 0.0, 1.68, 0.55], ["Be", -1.45, -0.84, 0.55], ["Be", 1.46, -0.84, 0.55], ["Be", 0.0, 0.0, -1.91], ["O", 0.0, 1.55, 2.14], ["O", 1.34, -0.78, 2.14], ["O", -1.34, -0.78, 2.14], ["O", -1.34, 2.32, -0.03], ["O", 1.34, 2.32, -0.03], ["O", -2.68, 0.0, -0.03], ["O", 1.34, -2.32, -0.03], ["O", 2.68, 0.0, -0.03], ["O", -1.34, -2.32, -0.03], ["Be", 0.0, 0.0, 2.69], ["O", 1.34, -0.78, -2.21], ["O", 0.0, 1.55, -2.21]], "-1": [["Be", 1.09, 0.73, -0.39], ["Be", -0.09, -1.3, -0.39], ["Be", -1.33, 0.77, -0.39], ["O", -0.13, 1.74, -1.02], ["O", -1.58, -0.75, -1.02], ["O", -0.13, -1.53, 1.33], ["O", 1.26, 0.88, 1.33], ["O", -1.48, 0.86, 1.29], ["Be", 1.21, -0.7, 1.79], ["Be", -1.46, -0.71, 1.79], ["Be", -0.12, 1.63, 1.79], ["Be", 1.25, -0.72, -2.52], ["Be", 2.51, -1.45, -0.47], ["Be", -0.13, 1.65, -2.61], ["Be", -1.49, -0.71, -2.61], ["O", 2.55, 1.62, -0.93]], "-3, not settled": [["Be", 1.19, 0.31, -0.55], ["Be", 0.24, -1.22, -0.54], ["Be", -1.54, 0.86, -0.28], ["Be", 1.05, -0.63, 1.33], ["O", -0.47, 1.87, -0.89], ["O", -1.85, -0.59, -0.87], ["O", 1.09, 0.95, 1.62], ["O", -0.31, -1.46, 1.6], ["O", -1.62, 0.91, 1.41], ["Be", -0.25, 1.66, 1.94], ["Be", -1.59, -0.65, 1.93], ["Be", 0.96, -0.58, -2.44], ["Be", 2.39, -1.41, -0.15], ["O", 2.37, 1.62, -0.8], ["Be", -0.33, 1.72, -2.42], ["Be", -1.68, -0.63, -2.42]]}}}, "notes": {"on all the methods": ["Charges from +1 to −5 were calculated, in a supercell of 104 atoms whose images lie 9.7 Å apart. There, at one mean-value k-point, away from Γ, VASP relaxed 98 defect structures with PBEsol, and then, with r²SCAN, the best at each charge that the defect held. A relaxation stops, often at its first step in the second functional, once it is predicted to gain under 4 meV more in the first or 8 meV in the second (16 after its first step), and that gain is counted. One that runs out of steps may have up to 50 meV left. The size correction (after Kumagai and Oba) uses a static permittivity of 6.7 to 7.5 by axis. Of the structures in PBEsol, 52 began from random distortions, at charges of +1, 0, −1, −2 and −3. Where PBEsol left other forms near the best there, the lowest few were relaxed in r²SCAN too. Last, nine in PBEsol began from the best structure of a nearby charge. That stage, with its finds carried to nearby charges, lowered the first supercell's own state by 0.20 eV at −2.", "Only the nearest neighbours are listed, so longer bonds may be left out.", "Every value leaves out spin–orbit coupling, which in r²SCAN hardly changes the host's gap.", "The host was relaxed with its symmetry kept. On a coarser k-mesh that both codes took, VASP's gap with the supercell's PAW files differs from our DFT code's in HSE06 by +0.000 eV (+0.0%), and in DD-RSH-CAM by −0.006 eV (−0.1%).", "DD-RSH-CAM's share of exact exchange comes from the electronic permittivity in r²SCAN, and wasn't made self-consistent. Fitted to the screening in the random-phase approximation on r²SCAN's bands, its inverse range is 1.55 Å⁻¹.", "The search can still miss a lower structure. In 91 settled defects of a random sample, twelve further random starting structures at each charge that they held lowered the least energy at some Fermi level by over 0.1 eV in 11, in r²SCAN's first supercell. The median of those falls was 0.4 eV (17% of the gap), and the largest 1.9 eV. Counting unstable charges too, 27 of 424 states fell by over 0.1 eV. This record's values include no such further random structures.", "At a charge of −2, the stage with random starts replaced the search's earlier state, for a gain of under 0.5 eV. That earlier state didn't go on to any larger supercell or hybrid, where it could be the lower. ", "To scale any error here, 0.1 eV is 1% of this crystal's gap in HSE06. The tests and other runs of ours that the methods' notes cite mostly used earlier builds of the programs."], "on r²SCAN": ["Aligned by the mean electrostatic potential, HSE06's valence-band top lies 0.89 eV below r²SCAN's, and its conduction-band bottom 0.10 eV above r²SCAN's, whose gap is 8.57 eV with the supercell's settings. Unless it is said below, a deep level stays put while those edges move, so its depth changes by that edge's shift.", "With r²SCAN, VASP also relaxed the states that are stable or nearly so in a larger supercell, of 224 atoms whose images lie 12.5 Å apart, and corrected them likewise. That changed their energies by −0.03 eV at +1, 0.00 eV at 0, −0.03 eV at −1, −0.08 eV at −2 and −0.26 eV at −3. The results include those changes, while the structures and the relaxation that follows a capture are the first cell's. Any other charge takes the change of the nearest one that was repeated. Counting from the valence-band top, the first cell alone gave (+1/−1) at 7.22 eV; (−1/−3) at 8.65 eV. Not all of that is settled. A still larger cell might move (−1/−3) by up to as much again, either way.", "The level (+1/−1) takes more than one electron at once (negative U), and there the charge 0 lies 0.25 eV higher.", "At a charge of +1, it has 4 Be at 1.76 to 1.91 Å, where O had 4 Be at 1.64 Å. At a charge of −1, it has 3 Be at 1.36 to 1.58 Å, where O had 4 Be at 1.64 Å (of which 2 Be are now 2.90 to 2.94 Å away), and lies 1.7 Å off the site. At a charge of −3, it has 2 Be at 1.35 Å, where O had 4 Be at 1.64 Å (of which 2 Be are now 2.69 to 2.78 Å away), and lies 1.4 Å off the site.", "At a charge of −1 the defect can capture a hole from the valence-band top, which frees 6.96 eV. The atoms then rearrange, by 2.7 amu^½ Å in mass-weighted distance, and give 2.71 eV to phonons, so the emission peaks at 4.25 eV. Of that relaxation, 0.43 eV is the correction for the cell's size, mostly for the ions' polarisation beyond it. The motion and its forces are only those within the cell. An atom moves by 1.5 Å or more, even to the nearest copy of the final structure. Any error in HSE06's gap passes into these energies. This capture is at the level (0/−1), 6.96 eV above the valence-band top and 2.60 eV below the conduction-band bottom. That isn't among the levels above, since the state at a charge of 0 misses being stable by 0.25 eV where it comes nearest. In that state, with one unpaired electron and 50% of the atoms' spin on two Be, it has 2 Be at 1.46 to 1.52 Å, where O had 4 Be at 1.64 Å (of which 2 Be are now 2.04 Å away), and lies 0.5 Å off the site. One pair of parabolas doesn't describe so long a move, so the phonons' energy, the Huang–Rhys factor and the barrier can't be trusted. The hole is taken from its band's edge, though by this method it first traps itself in this crystal, by 0.62 eV, which would lower the zero-phonon line by as much. In our tests of an earlier version of this method in GaN, emission peaks were 0.15 to 0.9 eV too low, or 4 to 26% of its gap.", "A charge more negative than −1 would be unusual for this defect, and isn't counted. Its last electrons may be trapped on the host's atoms beside it. Whether a charge more negative than −1 is stable isn't known, since that turns on an energy that this method can't give.", "These numbers aren't settled, and are only for information. With the Fermi level at the valence-band top, the formation energy came out at 19.75 eV at a charge of −2, 28.18 eV at −3, 38.69 eV at −4 and 48.61 eV at −5. Counted from the valence-band top, the runs put the level (−1/−3) at 8.53 eV.", "H₂ and O₂ are taken as no richer than at 1000 K and 1 bar, and all else is at 0 K. With the Fermi level less than 3.32 eV above the valence-band top its energy is below zero, so it would form until it had pushed the Fermi level back.", "HSE06 often makes so wide a gap too narrow, by a few tenths of an eV or, in the widest, by over 2 eV, so levels may lie further from one edge or both than is given, and one just inside the true gap may be missed. The edges' error also passes into the formation energies of charged states, and of those with a shallow or localised carrier.", "The chemical potentials rest on energies at 0 K in r²SCAN, by our DFT code, of the elements, the host and any competing phases, each relaxed within its symmetry and searched for lower magnetic states in small cells. Those phases were picked from lists of known and predicted crystals by earlier calculations and learned potentials' estimates, so one may have been missed. Unmeasured cells that seem to be only the host with a little of the guest weren't counted."], "on HSE06": ["Our DFT code then relaxed the perfect cell and eight of the defect's structures in HSE06, on the same lattice. The perfect cell's atoms hardly moved. The valence-band top and the gap of 9.56 eV are HSE06's by our DFT code for the crystal's own cell, whose atoms were relaxed likewise, but on a k-mesh and with its symmetry kept. That hardly changed the gap.", "The study in r²SCAN has these doubts. A charge more negative than −1 would be unusual for this defect, and isn't counted. Its last electrons may be trapped on the host's atoms beside it. Whether a charge more negative than −1 is stable isn't known, since that turns on an energy that this method can't give. The hybrid started only from its structures and what those became in the other hybrid, so a level beside a charge of −3 isn't settled here either.", "At each structure's end our DFT code searched for a lower electronic state, with the net spin free. The atoms were held in that search, so it can miss a state that is lower only once they have moved. For the states that count it found none more than 0.03 eV lower.", "At a charge of −4 the defect was also relaxed from the structure and spin that it has in DD-RSH-CAM, which gave no clearly lower state that it holds tightly.", "With r²SCAN, VASP also relaxed the states that are stable or nearly so in a larger supercell, of 224 atoms whose images lie 12.5 Å apart, and corrected them likewise. That changed their energies by −0.03 eV at +1, 0.00 eV at 0, −0.03 eV at −1, −0.08 eV at −2 and −0.26 eV at −3. HSE06 wasn't run in that cell, and its energies at those charges are given the same changes. A still larger cell might move a level by up to as much again, either way. Any other charge takes the change of the nearest one that was repeated.", "As the Fermi level rises through the gap, the defect's charge seems to go from +1 to −1, then −3. (+1/−1) lies 7.07 eV above the valence-band top and 2.49 eV below the conduction-band bottom. It takes more than one electron at once (negative U), and there the charge 0 lies 0.34 eV higher. (−1/−3) isn't settled, and came out 8.38 eV above the valence-band top and 1.18 eV below the conduction-band bottom. It takes more than one electron at once (negative U), and there the charge −2 lies 0.21 eV higher.", "Counting from the valence-band top, the study from r²SCAN's energies, in the same gap, has (+1/−1) at 7.22 eV; (−1/−3) at 8.53 eV. Not all of that study's levels are settled.", "At a charge of +1, it has 4 Be at 1.78 to 1.93 Å, where O had 4 Be at 1.64 Å. At a charge of −1, it has 3 Be at 1.37 to 1.58 Å, where O had 4 Be at 1.64 Å (of which 2 Be are now 2.94 Å away), and lies 1.7 Å off the site. At a charge of −3, it has 2 Be at 1.36 Å, where O had 4 Be at 1.64 Å (of which 2 Be are now 2.69 to 2.79 Å away), and lies 1.4 Å off the site, and 3 Be atoms have moved 0.6 to 0.7 Å towards the defect's site.", "The defect's own relaxation in HSE06 gained 0.01 eV at +1, 0.01 eV at 0, 0.01 eV at −1, 0.02 eV at −2, 0.02 eV at −3, 0.07 eV at −4 and 0.03 eV at −5.", "The following capture's numbers are only for information, and aren't settled, since one of its two states isn't counted as stable. At a charge of −1 the defect can capture a hole from the valence-band top, which frees 6.74 eV. The atoms then rearrange, by 2.7 amu^½ Å in mass-weighted distance, and give 2.72 eV to phonons, so the emission peaks at 4.02 eV. Of that relaxation, 0.43 eV is the correction for the cell's size, mostly for the ions' polarisation beyond it. The motion and its forces are only those within the cell. An atom moves by 1.5 Å or more, even to the nearest copy of the final structure. By the forces that set off that motion, the phonons' mean energy is 81 meV, and so the Huang–Rhys factor is 34. That makes the band 1.10 eV wide at half its height in the cold, and 1.15 eV at 300 K. The two states' parabolas cross 1.5 eV up, which is the classical barrier to capture without light. Any error in HSE06's gap passes into these energies. This capture is at the level (0/−1), 6.74 eV above the valence-band top and 2.83 eV below the conduction-band bottom. That isn't among the levels above, since the state at a charge of 0 misses being stable by 0.34 eV where it comes nearest. In that state, with one unpaired electron and 47% of the atoms' spin on two Be and one H, it has 2 Be at 1.47 to 1.51 Å, where O had 4 Be at 1.64 Å (of which 2 Be are now 2.06 Å away), and lies 0.5 Å off the site.", "HSE06 often makes so wide a gap too narrow, by a few tenths of an eV or, in the widest, by over 2 eV, so levels may lie further from one edge or both than is given, and one just inside the true gap may be missed."], "on DD-RSH-CAM": ["Our DFT code then relaxed the perfect cell and seven of the defect's structures in DD-RSH-CAM, on the same lattice. The perfect cell's atoms hardly moved. The valence-band top and the gap of 11.66 eV are DD-RSH-CAM's by our DFT code for the crystal's own cell, whose atoms were relaxed likewise, but on a k-mesh and with its symmetry kept. That narrowed the gap by 0.01 eV. DD-RSH-CAM's share of exact exchange falls from 100% at short range to 34% at long range, which is the inverse of the crystal's electronic permittivity, and is half way between at 0.3 Å.", "The study in r²SCAN has these doubts. A charge more negative than −1 would be unusual for this defect, and isn't counted. Its last electrons may be trapped on the host's atoms beside it. Whether a charge more negative than −1 is stable isn't known, since that turns on an energy that this method can't give. The hybrid started only from its structures, so a level beside a charge of −3 isn't settled here either.", "At each structure's end our DFT code searched for a lower electronic state, with the net spin free. The atoms were held in that search, so it can miss a state that is lower only once they have moved. For the states that count it found none more than 0.03 eV lower.", "With r²SCAN, VASP also relaxed the states that are stable or nearly so in a larger supercell, of 224 atoms whose images lie 12.5 Å apart, and corrected them likewise. That changed their energies by −0.03 eV at +1, 0.00 eV at 0, −0.03 eV at −1, −0.08 eV at −2 and −0.26 eV at −3. DD-RSH-CAM wasn't run in that cell, and its energies at those charges are given the same changes. A still larger cell might move a level by up to as much again, either way. Any other charge takes the change of the nearest one that was repeated.", "As the Fermi level rises through the gap, the defect's charge seems to go from +1 to −1, then −3, then −5. (+1/−1) lies 8.63 eV above the valence-band top and 3.03 eV below the conduction-band bottom. It takes more than one electron at once (negative U), and there the charge 0 lies 0.34 eV higher. (−1/−3) isn't settled, and came out 9.84 eV above the valence-band top and 1.82 eV below the conduction-band bottom. It takes more than one electron at once (negative U), and there the charge −2 lies 0.20 eV higher. (−3/−5) isn't settled, and came out 11.51 eV above the valence-band top and 0.15 eV below the conduction-band bottom. It takes more than one electron at once (negative U), and there the charge −4 lies 0.35 eV higher.", "Counting from the valence-band top, the study from r²SCAN's energies, in HSE06's gap of 9.6 eV, has (+1/−1) at 7.22 eV; (−1/−3) at 8.53 eV. That puts (+1/−1) 2.35 eV and (−1/−3) 1.04 eV below HSE06's conduction-band bottom. Not all of that study's levels are settled.", "At a charge of +1, it has 4 Be at 1.80 to 1.95 Å, where O had 4 Be at 1.64 Å. At a charge of −1, it has 3 Be at 1.37 to 1.58 Å, where O had 4 Be at 1.64 Å (of which 2 Be are now 2.96 Å away), and lies 1.7 Å off the site. At a charge of −3, it has 2 Be at 1.36 Å, where O had 4 Be at 1.64 Å (of which 2 Be are now 2.68 to 2.79 Å away), and lies 1.4 Å off the site, and 3 Be atoms have moved 0.6 to 0.7 Å towards the defect's site. At a charge of −5, it has 3 Be at 1.39 to 1.53 Å, where O had 4 Be at 1.64 Å (of which 1 Be is now 2.78 Å away), and lies 1.1 Å off the site, and 5 Be atoms have moved 0.6 to 0.8 Å towards the defect's site.", "The defect's own relaxation in DD-RSH-CAM gained 0.03 eV at +1, 0.03 eV at 0, 0.02 eV at −1, 0.07 eV at −2, 0.06 eV at −3, 0.24 eV at −4 and 0.09 eV at −5.", "The following capture's numbers are only for information, and aren't settled, since one of its two states isn't counted as stable. At a charge of −1 the defect can capture a hole from the valence-band top, which frees 8.29 eV. The atoms then rearrange, by 2.7 amu^½ Å in mass-weighted distance, and give 2.78 eV to phonons, so the emission peaks at 5.51 eV. Of that relaxation, 0.44 eV is the correction for the cell's size, mostly for the ions' polarisation beyond it. The motion and its forces are only those within the cell. An atom moves by 1.5 Å or more, even to the nearest copy of the final structure. By the forces that set off that motion, the phonons' mean energy is 86 meV, and so the Huang–Rhys factor is 33. That makes the band 1.15 eV wide at half its height in the cold, and 1.19 eV at 300 K. The two states' parabolas cross 2.7 eV up, which is the classical barrier to capture without light. Any error in DD-RSH-CAM's gap passes into these energies. This capture is at the level (0/−1), 8.29 eV above the valence-band top and 3.37 eV below the conduction-band bottom. That isn't among the levels above, since the state at a charge of 0 misses being stable by 0.34 eV where it comes nearest. In that state, with one unpaired electron and 48% of the atoms' spin on two Be and one H, it has 2 Be at 1.48 to 1.53 Å, where O had 4 Be at 1.64 Å (of which 2 Be are now 2.11 Å away), and lies 0.5 Å off the site.", "That near the conduction-band bottom, and at so high a charge, (−3/−5) may not lie in the gap at all, given the error of the correction for the cell's size. At a charge of −5 the correction for the cell's size is 6.8 eV. It takes the charge as a point, and hasn't been tested here at so high a charge, so what rests on that state is less sure than usual.", "In our tests on oxides of Zn, Cd or main-group metals, DD-RSH-CAM's gap was usually wider than the measured one, in nine of them by 0.7 eV on average. So this gap may be too wide, and levels may lie nearer one edge or both than is given."]}, "run_times": ["HSE06 single point, with a search for lower states, in our DFT code, 2 runs (104 atoms): 123 to 555 s each on 8 vCPUs (AMD EPYC, Intel Xeon).", "HSE06 relaxation, with a search for lower states, in our DFT code, 9 runs (104 atoms): 90 to 1,404 s each on 8 vCPUs (AMD EPYC, Intel Xeon).", "HSE06 band edges of the host in our DFT code, 2 runs (4 atoms): 5 to 6 s each on 16 vCPUs (AMD EPYC).", "HSE06 relaxation of the host's own cell in our DFT code (4 atoms): 7 s on 8 vCPUs (AMD EPYC).", "DD-RSH-CAM single point, with a search for lower states, in our DFT code, 2 runs (104 atoms): 230 to 774 s each on 8 vCPUs (AMD EPYC, Intel Xeon).", "DD-RSH-CAM relaxation, with a search for lower states, in our DFT code, 8 runs (104 atoms): 180 to 1,815 s each on 8 vCPUs (Intel Xeon).", "DD-RSH-CAM band edges of the host in our DFT code (4 atoms): 6 s on 16 vCPUs (AMD EPYC).", "DD-RSH-CAM relaxation of the host's own cell in our DFT code (4 atoms): 14 s on 8 vCPUs (AMD EPYC).", "DD-RSH-CAM band edges of the host in our DFT code (4 atoms): 28 s on 8 vCPUs (Intel Xeon).", "HSE06 single point of a reference in our DFT code, 2 runs (2 atoms): 5 to 10 s each on 8 vCPUs (AMD EPYC).", "r²SCAN single point, with a search for lower states, in our DFT code, 4 runs (104 atoms): 53 to 103 s each on 8 vCPUs (Intel Xeon).", "r²SCAN single point of a reference in our DFT code, 2 runs (2 atoms): 4 to 9 s each on 8 vCPUs (AMD EPYC).", "G₀W₀ of the host in our DFT code (4 atoms): 12 s on 16 vCPUs (Intel Xeon).", "G₀W₀ of a doped supercell in our DFT code, 3 runs (104 atoms): 35 to 90 s each on 16 vCPUs (Intel Xeon)."]}